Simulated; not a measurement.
{"formula": "AlNbO4", "space_group": "I4_1md", "property": "spin–orbit splittings at the band edges", "method": {"name": "r²SCAN with spin–orbit coupling", "program": "dft", "known_error": "In our tests on 11 semiconductors with no atom heavier than tellurium, r²SCAN's split-off energies were typically 5% under the measured ones (in Carrier and Wei, arXiv:cond-mat/0403409), while its gaps are usually too narrow, and its spin splittings have had only one test against measurement (Sakano et al., arXiv:1205.3005)."}, "notes": ["The bands, and so the gap, were made self-consistent with spin–orbit coupling, with no atom moved.", "Coordinates of k are in the reciprocal axes of the conventional cell.", "The remaining notes are on the crystal's structure and ground state.", "The gap in r²SCAN is typically 20 to 30% too narrow, by our tests."], "structure": {"cell": {"a": 6.467, "c": 5.918}, "sites": [["Al", "4a", 0, 0, 0], ["Nb", "4a", 0, 0, 0.489], ["O", "8b", 0, 0.1945, 0.7653], ["O", "8b", 0, 0.1995, 0.2496]], "relaxed_in": "r²SCAN", "starting_structure": "a calculated one from the Alexandria database"}, "values": {"r²SCAN_gap_without_the_coupling_eV": 2.6, "r²SCAN_gap_with_the_coupling_eV": 2.59, "valence_top_at": "Γ", "conduction_bottom_at": "near k = (0.04, 0.04, 0)", "valence_spin_splitting_meV": 0, "valence_spin_splitting_coefficient_α_eV_Å": "under 0.05", "conduction_spin_splitting_meV": 11, "conduction_spin_splitting_coefficient_α_eV_Å": 0.1}, "ground_state": {"method": "r²SCAN", "program": "dft", "energy_above_hull_meV_per_atom": 58, "magnetic_order": "none"}, "notes_on_the_results": {"notes": ["Without the coupling, neither edge is a threefold level that lies clear of the other bands, so no split-off energy is given.", "Spins at the valence edge: the band's two branches lie within 1 meV of each other. Near Γ they have no splitting that is linear in k, or one with a coefficient under 0.05 eV Å.", "Spins at the conduction edge: the band's two branches lie 11 meV apart. The edge lies 0.057 Å⁻¹ from Γ, where time reversal makes them meet, and 2.9 meV lower than the band there. Near Γ they part by 2αk, with a linear coefficient α of 0.10 eV Å across [0 0 1] and next to nothing along it. The spins circle round the point at right angles to k, in Rashba's pattern. Their component along any one axis makes up at most 50% of their squared length, with each direction of k weighted by its splitting squared. Rashba's pattern makes up 100% of the spins' squared length, with the same weights.", "The remaining notes are on the crystal's structure and ground state.", "The crystal lies 58 meV per atom above another structure of this formula, one from the Materials Project in space group C2/m."]}, "run_times": {"this_property": ["r²SCAN+SOC single point with band energies (12 atoms, 72 k-points, with a search for the band edges over many further k-points): 27 s on 16 vCPUs (Intel Xeon)."]}}